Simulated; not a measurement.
{"formula": "C16H20Cl2CuN4O10", "space_group": "P-1", "property": "refractive index and optical absorption", "method": {"name": "r²SCAN+rVV10 by independent particles, moved to HSE06's gap, without excitons, local fields, phonons or spin–orbit coupling", "program": "dft", "known_error": "We have no test on magnets, and in our tests on 54 other crystals with direct gaps over 1.2 eV, it missed the refractive index measured below the gap by 3% on average."}, "notes": ["In a magnet one shift for all transitions is crude, and those within an ion's own shell, which colour many such crystals, are missing. Local fields, which are strong in a molecule or a molecular ion, would lower the index most along its bonds, and can halve the birefringence, though they hardly changed a carbonate's.", "The onsets share the error of HSE06's gap. In our tests on nine magnetic oxides of copper, HSE06's gap was always wider than the measured one, by 1.4 eV on average.", "Coordinates of k are in the reciprocal axes of the conventional cell.", "The remaining notes are on the crystal's structure and ground state.", "Without a U, the gap in r²SCAN+rVV10 of a compound with moments on an open d shell can be several times too narrow.", "r²SCAN+rVV10 can choose the wrong magnetic order, or give one to a crystal that really has none."], "caution": "The crystal's structure or ground state is in some doubt; see the notes after the results.", "values": {"refractive_index_at_long_wavelengths": 1.69, "electronic_permittivity": 2.85, "refractive_index_at_589_nm": 1.71, "refractive_index_at_589_nm_by_polarisation": {"at 42° from c": 1.59, "at 32° from a": 1.75, "at 33° from b": 1.8}, "birefringence_at_long_wavelengths": 0.193, "birefringence_at_589_nm": 0.209, "abbe_number": 37, "onset_of_direct_absorption_at_1_per_μm_eV": 4.4, "onset_above_band_gap_eV": 0.47, "onset_of_direct_absorption_at_10_per_μm_eV": 4.47, "direct_absorption_at_589_nm_per_μm": 0, "efficiency_of_an_ideal_solar_cell_0.5_μm_thick_by_direct_absorption_percent": 0.0}, "structure": {"cell": {"a": 7.667, "b": 8.016, "c": 8.874, "alpha": 73.62, "beta": 72.94, "gamma": 76.21}, "sites": [["N", "2i", 0.0462, 0.1766, 0.0953], ["N", "2i", 0.28, 0.9443, 0.6292], ["H", "2i", 0.1168, 0.3501, 0.5134], ["H", "2i", 0.1323, 0.5786, 0.202], ["H", "2i", 0.1808, 0.5061, 0.7068], ["H", "2i", 0.2985, 0.2156, 0.4012], ["H", "2i", 0.3231, 0.1363, 0.9784], ["H", "2i", 0.3162, 0.8105, 0.8582], ["H", "2i", 0.3317, 0.9325, 0.5125], ["H", "2i", 0.3458, 0.3241, 0.5311], ["H", "2i", 0.3935, 0.3883, 0.0454], ["H", "2i", 0.3823, 0.6813, 0.7122], ["Cu", "1a", 0, 0, 0], ["C", "2i", 0.0645, 0.5826, 0.7749], ["C", "2i", 0.0922, 0.7278, 0.815], ["C", "2i", 0.1101, 0.4633, 0.1743], ["C", "2i", 0.2166, 0.2182, 0.0491], ["C", "2i", 0.2141, 0.1046, 0.6561], ["C", "2i", 0.2459, 0.2572, 0.5153], ["C", "2i", 0.2539, 0.3597, 0.0873], ["C", "2i", 0.2779, 0.7852, 0.7584], ["O", "2i", 0.1339, 0.133, 0.7941], ["O", "2i", 0.1794, 0.7487, 0.3967], ["O", "2i", 0.3149, 0.8088, 0.1136], ["O", "2i", 0.4226, 0.915, 0.2879], ["O", "2i", 0.4837, 0.6091, 0.2941], ["Cl", "2i", 0.3493, 0.7694, 0.2737]], "relaxed_in": "r²SCAN+rVV10", "starting_structure": "a measured one from the Crystallography Open Database"}, "ground_state": {"method": "r²SCAN+rVV10", "program": "dft", "energy_above_hull_meV_per_atom": 500, "magnetic_order": "ferromagnetic", "kind_of_order_is_decided_in_this_method": false}, "notes_on_the_results": {"notes": ["Every transition is moved up by 1.59 eV, which makes the least direct gap 4.00 eV, as in HSE06. The band gap in HSE06 is 3.93 eV, and without a phonon or the flip of a spin nothing is absorbed between the two.", "The transition across r²SCAN+rVV10's least direct gap, at the zone-boundary point k = (0.5, 0, 0), is forbidden or nearly so: its Kane energy 2|p|²/m is under 0.01 eV. The first transition at that point whose mean Kane energy is 1 eV or more lies 1.86 eV higher.", "Direct absorption that is under 1 per μm, but can still matter in a thick piece, begins at the least direct gap of 4.00 eV.", "Some polarisation reaches 1 per μm at 4.11 eV, and each has done so by 5.78 eV. But they don't all reach it at once until 6.08 eV.", "Up to 11 eV, the mean ε₂, smoothed by 0.1 eV, has 8 peaks, of which the lowest in energy and the most prominent are 0.39 at 4.5 eV, 3.2 at 6.8 eV, 2.2 at 7.7 eV and 2.4 at 10.2 eV.", "The remaining notes are on the crystal's structure and ground state.", "The magnetic order is undecided, since the lowest states are too close to rank with confidence. The spins lie 7.7 Å or more apart and hardly couple, so they would be paramagnetic at all but the lowest temperatures."]}, "run_times": {"this_property": ["HSE06 single point with band energies (53 atoms, 18 k-points, bands at 6 k-points, spin-polarised): 59 s on 16 vCPUs (AMD EPYC).", "r²SCAN+rVV10 single point with independent-particle optics (53 atoms, 96 k-points, 222 bands, k·p interpolation between the k-points, spin-polarised): 2.7 min on 16 vCPUs (AMD EPYC).", "r²SCAN+rVV10 single point with independent-particle optics (53 atoms, 96 k-points, 1 k-point for the optics, 68 empty bands, spin-polarised): 2.1 min on 16 vCPUs (AMD EPYC).", "Together these used 93 vCPU-minutes."]}}